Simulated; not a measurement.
{"formula": "BeO", "space_group": "P4_2/mnm", "property": "point defect", "of": {"defect": "interstitial Be"}, "method": {"name": "DD-RSH-CAM supercell at one k-point, with the atoms held where r²SCAN left them after a search in PBEsol, and corrected for its size", "program": "VASP 6.6.1, with our DFT code for the band gap and the permittivities, and pydefect 0.10.1 for the correction", "known_error": "This sort of defect wasn't checked systematically, but donors' levels deeper than 0.1 eV were 0.4 eV from measured ones on average, and anion vacancies' 0.2 eV."}, "notes": ["Charges from +2 to −4 were calculated, in a supercell of 128 atoms whose images lie 10.7 Å apart. There, at one mean-value k-point, away from Γ, VASP relaxed 16 defect structures with PBEsol, and then, with r²SCAN, the best at each charge that the defect held. A relaxation stops, often at its first step in the second functional, once it is predicted to gain under 4 meV more in the first or 8 meV in the second, and that gain is counted. One that runs out of steps may have up to 50 meV left. The size correction (after Kumagai and Oba) uses a static permittivity of 5.7 to 7.3 by axis.", "Each charge's spin was chosen in PBEsol, at a k-point that splits degenerate levels, so a higher one may be the true one. Only the nearest neighbours are listed, so longer bonds may be left out.", "The remaining notes are on the crystal's structure and ground state.", "A real form can lie above another if it is made at high pressure or temperature. DFT can also misrank two forms, as r²SCAN puts rutile above anatase, and hcp Co above bcc.", "The gap in r²SCAN is typically 20 to 30% too narrow, by our tests."], "caution": "Some of these results are doubtful; see the notes after them.", "structure": {"cell": {"a": 4.604, "c": 2.683}, "sites": [["Be", "4f", 0.1733, 0.1733, 0], ["O", "4g", 0.1889, 0.8111, 0]], "relaxed_in": "r²SCAN", "starting_structure": "a calculated one from the Materials Project"}, "values": {"host_band_gap_eV": 11.34, "stable_charges": [2, 1, 0, -2, -3, -4], "further_charges_may_be_stable": true, "transition_levels": [{"charges": "+2/+1", "above_valence_band_eV": 8.26, "below_conduction_band_eV": 3.08}, {"charges": "+1/0", "above_valence_band_eV": 8.3, "below_conduction_band_eV": 3.04}, {"charges": "0/-2", "above_valence_band_eV": 9.26, "below_conduction_band_eV": 2.08}, {"charges": "-2/-3", "above_valence_band_eV": 9.5, "below_conduction_band_eV": 1.84}, {"charges": "-3/-4", "above_valence_band_eV": 9.76, "below_conduction_band_eV": 1.58}]}, "ground_state": {"method": "r²SCAN", "program": "our DFT code", "energy_above_hull_meV_per_atom": 15, "magnetic_order": "none"}, "notes_on_the_results": {"notes": ["VASP then ran DD-RSH-CAM on seven of the defect's structures and on the perfect cell, with the atoms held. Those are the states that were stable in r²SCAN or might become so, and the hybrid hasn't tested any other charge. The valence-band top is the perfect cell's highest level, moved by r²SCAN's step from its k-point to the true top, and the gap of 11.3 eV is DD-RSH-CAM's by our DFT code. DD-RSH-CAM's share of exact exchange falls from 100% at short range to 35% at long range, which is the inverse of the crystal's electronic permittivity, and is half way between at 0.3 Å.", "As the Fermi level rises through the gap, the defect's charge goes from +2 to +1, then 0, then −2, then −3, then −4. (+2/+1) lies 8.26 eV above the valence-band top and 3.08 eV below the conduction-band bottom. (+1/0) lies 8.30 eV above the valence-band top and 3.04 eV below the conduction-band bottom. (0/−2) lies 9.26 eV above the valence-band top and 2.08 eV below the conduction-band bottom. It takes more than one electron at once, but there the charge −1 lies 0.07 eV higher, so near that a negative U isn't shown. (−2/−3) lies 9.50 eV above the valence-band top and 1.84 eV below the conduction-band bottom. (−3/−4) lies 9.76 eV above the valence-band top and 1.58 eV below the conduction-band bottom.", "Counting from the valence-band top, the study from r²SCAN's energies, in HSE06's gap of 9.1 eV, has (+2/+1) at 6.73 eV; (+1/0) at 6.92 eV; (0/−2) at 7.84 eV; (−2/−3) at 8.11 eV; (−3/−4) at 8.33 eV. That puts (+2/+1) 2.40 eV, (+1/0) 2.22 eV, (0/−2) 1.30 eV, (−2/−3) 1.02 eV and (−3/−4) 0.81 eV below HSE06's conduction-band bottom.", "At a charge of +2, it has 4 O at 1.59 to 1.86 Å, and one Be atom has moved 0.9 Å away from it. At a charge of +1, with one unpaired electron and 47% of the atoms' spin on one Be, it has 4 O at 1.58 to 1.72 Å, and one Be atom has moved 1.0 Å away from it. At a charge of 0, it has 4 O at 1.59 to 1.86 Å, and one Be atom has moved 0.9 Å away from it. At a charge of −2, it has 2 O at 1.69 to 1.74 Å and 2 Be at 2.04 Å, and one O atom has moved 0.9 Å away from it. At a charge of −3, with one unpaired electron and 46% of the atoms' spin on two Be, it has 1 O at 1.67 Å and 2 Be at 1.91 to 1.97 Å, and 3 O atoms have moved 0.8 Å away from it.", "At a charge of −2 or −3 or −4 the defect has more electrons than its kind usually holds. The extra electrons may be trapped on the host's atoms beside it, and no run shows whether they would be lower if trapped far away.", "The charge +1 is stable by only 0.02 eV, which is within this method's error, so it may not be stable at all. In our tests on nine oxides of Zn, Cd or main-group metals, DD-RSH-CAM's gap was always wider than the measured one, by 0.7 eV on average. So this gap may be too wide, and levels may lie nearer one edge or both than is given.", "The remaining notes are on the crystal's structure and ground state.", "The crystal lies 15 meV per atom above another structure of this formula, a measured one (COD 9008861) in space group P6_3mc."]}, "run_times": {"this_property": ["Our DFT code, r²SCAN DFPT permittivity and Born charges with their ground state (8 atoms, 160 k-points, further k-points of its own for the field's response): 5 s on 4 vCPUs (AMD EPYC).", "Our DFT code, RPA@r²SCAN dielectric matrix at one q-point with its ground state (8 atoms, 8 k-points, 511 empty bands, 150 eV screening cutoff): 4 s on 4 vCPUs (AMD EPYC).", "Our DFT code, DD-RSH-CAM single point (8 atoms, 108 k-points): 7 s on 16 vCPUs (AMD EPYC).", "Our DFT code, DD-RSH-CAM's screened stand-in single point with band energies (8 atoms, 108 k-points, bands at 1 k-point): 8 s on 16 vCPUs (AMD EPYC).", "Our DFT code, r²SCAN single point (8 atoms, 160 k-points): 4 s on 4 vCPUs (AMD EPYC).", "Our DFT code, HSE06 single point with band energies (8 atoms, 108 k-points, bands at 1 k-point): 7 s on 16 vCPUs (AMD EPYC).", "Our DFT code, r²SCAN single point with band energies (8 atoms, 539 k-points, bands at 4 k-points): 5 s on 4 vCPUs (AMD EPYC).", "Our DFT code, r²SCAN DFPT Γ-point phonons, permittivity and Born charges with their ground state (8 atoms, 160 k-points, further k-points of its own for the field's response): 12 s on 4 vCPUs (AMD EPYC).", "pydefect, finite-size charge corrections, 27 runs: 1 to 3 s each on 4 vCPUs, summing to 56 s.", "Its runs, timed or not, include those on the perfect crystal, and the semilocal search for the defect's structures."]}}